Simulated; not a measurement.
{"formula": "BaCaZnF6", "space_group": "Imma", "property": "lattice thermal conductivity", "of": {"temperature_K": 300}, "method": {"name": "harmonic phonons by finite displacements in r²SCAN", "program": "Our DFT code for the forces and phonopy 4.13 for the interpolation, with our own scripts for the force constants and sums", "known_error": "In our tests of r²SCAN, 11 of 136 crystals with a measured structure had an imaginary mode, and in 7 crystals whose lowest mode was at 20i to 73i cm⁻¹, VASP's lay within 9 cm⁻¹ of it."}, "notes": ["Wavevectors q are in the reciprocal axes of the conventional cell.", "The remaining notes are on the crystal's structure and ground state.", "The gap of a halide in r²SCAN is typically 25 to 35% too narrow, by our tests."], "caution": "Some of these results are doubtful; see the notes after them.", "values": {"conductivity_W_per_m_K": null}, "structure": {"cell": {"a": 7.146, "b": 7.309, "c": 10.106}, "sites": [["Ba", "4e", 0, 0.25, 0.5859], ["Ca", "4a", 0, 0, 0], ["Zn", "4c", 0.25, 0.25, 0.25], ["F", "4e", 0, 0.25, 0.1511], ["F", "4e", 0, 0.25, 0.8663], ["F", "16j", 0.201, 0.0568, 0.3845]], "relaxed_in": "r²SCAN", "starting_structure": "a calculated one from the Alexandria database"}, "ground_state": {"method": "r²SCAN", "program": "our DFT code", "energy_above_hull_meV_per_atom": 61, "magnetic_order": "none"}, "notes_on_the_results": {"notes": ["No conductivity was calculated, since the Boltzmann equation needs every phonon to be real.", "There are imaginary modes at 1 of the 5 wavevectors that were calculated. The lowest calculated mode is 56i cm⁻¹ at q = (0, 1/2, 1/2). It has 70% of its kinetic energy on F and 21% on Ba. F moves furthest. So the crystal would distort at 0 K, unless zero-point motion prevents it. Heat can make such a structure stable, which harmonic phonons can't show."]}, "run_times": {"this_property": ["Our DFT code, r²SCAN single point, 21 runs (18 atoms, 4×4×4 k-mesh): 15 to 30 s each on 4 vCPUs, summing to 8.3 min.", "Our DFT code, r²SCAN single point, 56 runs (36 atoms, 32 k-points): 9 to 31 s each on 16 vCPUs, summing to 16 min.", "Our DFT code, r²SCAN DFPT permittivity and Born charges with their ground state (18 atoms, 48 k-points, further k-points of its own for the field's response): 15 s on 16 vCPUs (AMD EPYC).", "phonopy, phonon spectrum and thermal properties from given force constants (18 atoms): 16 s on 4 vCPUs (Intel Xeon).", "phonopy, phonon density of states from given force constants (18 atoms): 6 s on 4 vCPUs (Intel Xeon).", "Together these used 4.8 vCPU-hours."]}}